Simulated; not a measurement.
{"formula": "ScPdPtAu", "space_group": "I-4m2", "property": "Bader charges", "method": {"name": "r²SCAN, with Bader's analysis of the density", "program": "our DFT code", "known_error": "In our tests on over 100 crystals, our DFT code's and VASP's mean charges of an element differed by 0.01 e in the median, and by about 0.3 e at most, in perchlorates, where our DFT code's match a calculation with all the electrons."}, "notes": ["A Bader charge is not an oxidation state: in a salt it's usually smaller, and in an alloy it also counts how the atoms share the space.", "Our own script averages the atoms' charges, and gives any maximum of the density on a bond between two like atoms of a non-metal or metalloid to those atoms.", "Electrons between the atoms, as in an electride, count as an atom's unless the density has a maximum there.", "The values leave out spin–orbit coupling."], "values": {"mean_charges_e": {"Sc": 1.7, "Pd": -0.37, "Pt": -0.82, "Au": -0.52}, "mean_basin_volumes_Å3": {"Sc": 9.8, "Pd": 17.0, "Pt": 20.2, "Au": 19.1}}, "structure": {"cell": {"a": 4.1, "c": 7.856}, "sites": [["Sc", "2a", 0, 0, 0], ["Pd", "2c", 0, 0.5, 0.25], ["Pt", "2d", 0, 0.5, 0.75], ["Au", "2b", 0, 0, 0.5]], "relaxed_in": "r²SCAN", "starting_structure": "a calculated one from the Alexandria database"}, "ground_state": {"method": "r²SCAN", "program": "our DFT code", "energy_above_hull_meV_per_atom": 41, "magnetic_order": "none"}, "run_times": {"this_property": ["Our DFT code, r²SCAN single point with Bader charges (4 atoms, 3,456 k-points): 25 s on 4 vCPUs (AMD EPYC)."]}}